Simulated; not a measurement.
{"formula": "BaAg3Al2", "space_group": "Cmcm", "property": "surface energy and work function", "of": {"face": "(1 1 0)", "terminations": ["half a plane of Ag, with Ag at 0.37 Å beneath it as cut", "half a plane of Ag, with Ba at 1.02 Å beneath it as cut"]}, "method": {"name": "r²SCAN on a slab", "program": "dft", "known_error": "In our r²SCAN tests, work functions were 0.2 eV too low on average and up to 0.7 (37 faces of 16 crystals), and five elements' mean surface energies within 21% of measurement; compounds' are untested."}, "notes": ["The surface stress is rough: in our test on one face of a metal, it went from 0.8 to 1.9 N/m with the mesh and the thickness.", "The cut leaves half of one plane on each side, and a face that ends in a whole plane can have very different values.", "The slab's two sides differ, so its energy and stress are their means, and any pair of numbers is in the order of the terminations.", "The slab is bare and stoichiometric. A learned potential (PET-OMat) chose its cut and starting positions, from which r²SCAN relaxed it, with its middle held. A reconstruction may have been missed, and no other thickness was tried."], "structure": {"cell": {"a": 11.107, "b": 8.773, "c": 5.514}, "sites": [["Ba", "4c", 0, 0.1745, 0.25], ["Ag", "4c", 0, 0.5642, 0.25], ["Ag", "8g", 0.1999, 0.7732, 0.25], ["Al", "8e", 0.2958, 0, 0]], "relaxed_in": "r²SCAN", "starting_structure": "a calculated one from the Open Quantum Materials Database", "slab": {"atoms": 48, "thickness_A": 13.8, "surface_cell": {"a": 7.08, "b": 11.03, "gamma": 90.0}}}, "values": {"mean_surface_energy_J_per_m2": 0.81, "work_function_eV": [3.23, 2.76], "mean_tensile_surface_stress_averaged_over_directions_N_per_m": 0.4, "outer_atoms_move_out_from_slab_middle_A": [{"Ag": -0.2}, {"Ag": -0.14}]}, "ground_state": {"method": "r²SCAN", "program": "dft", "energy_above_hull_meV_per_atom": 0, "magnetic_order": "none"}, "notes_on_the_results": {"notes": ["The cut breaks 15.4 Ba–Ag (3.44 to 4.16 Å), 10.2 Ag–Al (2.64 to 2.77 Å), 10.2 Ba–Al (3.88 Å), 5.1 Ba–Ba (4.12 Å) and 3.8 Ag–Ag (2.88 to 3.00 Å) bonds per nm², for the two new faces together.", "Another cut of this face gives 0.78 J/m², as the mean of its two sides."]}, "run_times": {"this_property": ["The learned potential PET-OMat, first guess at the structure, which DFT may not use (12 atoms): 12 s on 4 vCPUs (AMD EPYC).", "The learned potential PET-OMat, screening and relaxations of candidate slabs, 3 runs (at most 112 atoms): from 38 s (1 face) to 7.2 min (14 faces) on 16 vCPUs (AMD EPYC), summing to 8.6 min.", "r²SCAN relaxation in a fixed cell, 6 runs (cell with vacuum): from 28 s (24 atoms, 42 k-points, 4 steps) to 2.2 min (48 atoms, 18 k-points, 4 steps) on 16 vCPUs, summing to 6.6 min.", "r²SCAN single point, 11 runs: from 20 s (12 atoms, 768 k-points) to 86 s (48 atoms, 32 k-points, cell with vacuum) on 16 vCPUs, summing to 10 min.", "Together these used 6.7 vCPU-hours.", "These runs were for 6 cuts of its faces together."]}}